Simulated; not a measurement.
{"formula": "ZrSnF6", "space_group": "P2/c", "property": "relaxed structure and formation energy", "method": {"name": "r²SCAN+rVV10", "program": "dft", "known_error": "On layered crystals in our tests, it missed measured formation enthalpies by 0.08 eV per atom and volumes by 1.9% on average; but in 131 F-rich crystals, r²SCAN+rVV10, mostly without a U, made every volume smaller than the measured one, by 6% on average. Its competing phases and elements may have used one too. Put on one zero, their energies agreed within 0.13 meV per atom in nine of ten, but about one magnetic run in fifty ended in another state."}, "notes": ["A learned potential took the relaxation's first steps, and DFT finished it. No distortion of lower symmetry was looked for, except any that an order of spins or orbitals brings, so the crystal may be unstable against one.", "The values with spin–orbit coupling rest on a further run, with no atom moved. All the others leave it out.", "The hull is built from a list of measured and predicted phases of these elements, in the same method. Most of those were relaxed by a learned potential and then loosely by DFT, which in a few left the potential's cell as it was.", "In our tests the cohesive energies of 22 transition metals missed by 0.4 eV per atom on average, and a compound carries its elements' errors in proportion.", "A label such as F1 counts that element's sites, in the structure's order.", "The gap of a halide in r²SCAN+rVV10 is typically 25 to 35% too narrow, by our tests."], "values": {"formation_energy_eV_per_atom": -3.475, "energy_above_hull_meV_per_atom": 0, "cohesive_energy_eV_per_atom": 5.32, "band_gap_eV": 4.25, "gap_is_direct": true, "least_direct_gap_eV": 4.25, "density_g_per_cm3": 5.01, "volume_Å3_per_atom": 13.43, "magnetic_order": "none", "formation_energy_with_spin_orbit_eV_per_atom": -3.471, "band_gap_with_spin_orbit_eV": 4.21, "least_direct_gap_with_spin_orbit_eV": 4.21, "dimensions_of_bonding": 2, "is_polar": false, "nearest_neighbours_Å": {"Zr–F": 2.04, "Sn–F": 2.18}, "neighbours": {"Zr": "8 F at 2.04 to 2.27 Å", "Sn": "8 F (4 at 2.18 to 2.34 and 4 at 2.82 to 2.85 Å) [2 more F at 3.36 Å]", "F1": "2 Zr at 2.09 and 2.27 Å (114° apart) and 1 Sn at 2.85 Å", "F2": "1 Zr at 2.04 Å and 2 Sn at 2.34 and 2.82 Å", "F3": "1 Zr at 2.10 Å and 1 Sn at 2.18 Å (Zr–F–Sn 153°)"}, "shortest_distances_of_other_pairs_Å": {"Zr–Zr": 3.67, "Sn–Sn": 3.67}, "lowest_mixture_of_other_formulas": [{"formula": "ZrF4", "space_group": "P2_1/c", "share_of_atoms": 0.625, "formation_energy_eV_per_atom": -4.088, "structure_is_from": "the Materials Project"}, {"formula": "SnF2", "space_group": "Pbcn", "share_of_atoms": 0.375, "formation_energy_eV_per_atom": -2.446, "structure_is_from": "our own calculations"}], "energy_above_that_mixture_meV_per_atom": -3}, "measured": ["Measured at 295 K: a = 6.612 Å, b = 5.250 Å, c = 7.393 Å and β = 120.40° (Gerasimenko et al., Russian Journal of Coordination Chemistry, 2002; COD 1567866). The relaxed volume is 2.9% smaller. In the measured cell, the relaxed fractional coordinates put every atom within 0.11 Å of its measured place.", "Measured on SnZrF6 (phase not stated): density 4.21 g/cm³ (298 K).", "Measured: volume 13.83 Å³/atom (295 K, diffraction)."], "structure": {"cell": {"a": 6.614, "b": 5.128, "c": 7.319, "beta": 120.01}, "sites": [["Zr", "2e", 0, 0.02, 0.25], ["Sn", "2f", 0.5, 0.5294, 0.25], ["F", "4g", 0.1074, 0.1955, 0.0262], ["F", "4g", 0.2351, 0.3075, 0.4157], ["F", "4g", 0.3083, 0.1689, 0.8099]], "relaxed_in": "r²SCAN+rVV10", "before_relaxation": {"source": "a measured one from the Crystallography Open Database", "space_group": "P2/c", "cell": {"a": 6.612, "b": 5.25, "c": 7.393, "beta": 120.4}, "sites": [["Zr", "2e", 0, 0.0173, 0.25], ["Sn", "2f", 0.5, 0.531, 0.25], ["F", "4g", 0.1148, 0.1849, 0.0332], ["F", "4g", 0.2378, 0.295, 0.4173], ["F", "4g", 0.2981, 0.1842, 0.8082]]}}, "notes_on_the_results": {"notes": ["Through its 8 F, Zr shares edges with 2 Zr and 2 Sn, and corners with 6 Sn. Through its 8 F, Sn shares edges with 2 Zr and 2 Sn, and corners with 6 Zr.", "The strongest bonds, judged by their lengths, form layers, and the shortest contact between those is Sn–F at 2.82 Å.", "The formation energy is relative to ω-Zr (lower in r²SCAN+rVV10 than its usual form), grey Sn and F₂ molecules.", "The SnF₂ in the mixture lies 5 meV per atom below a measured form, which is in space group C2/c (COD 1523455).", "Only estimates put some other structures of this formula higher, so one may still be lower. They rest partly on a stored DFT result in the DFT code's r²SCAN, shifted by a fit to the scale of the DFT code's r²SCAN+rVV10, and partly on a structure that a learned potential relaxed, and DFT didn't. The nearest are in space groups Cmme and Fm-3m, and are estimated to lie about 10 and 95 meV per atom higher.", "The relaxed crystal is itself among the listed phases, and the Materials Project or the COD lists a sample in its space group.", "No moments survive from a start with parallel spins.", "The band gap is direct, at the zone-boundary point k = (0.5, 0.5, 0). Here k is in the reciprocal axes of the conventional cell."]}, "run_times": {"relaxation_and_ground_state": ["r²SCAN+rVV10 single point, 2 runs (16 atoms): 6 s (30 k-points) and 15 s (48 k-points, spin-polarised) on 4 vCPUs (AMD EPYC).", "r²SCAN+rVV10 relaxation, 2 runs (16 atoms): 8 s (180 k-points, 2 steps) and 11 s (48 k-points, 9 steps) on 16 vCPUs (AMD EPYC).", "r²SCAN+rVV10 single point with band energies, 2 runs (16 atoms, 48 k-points): 6 s (bands at 33 k-points) and 8 s (bands at 103 k-points) on 16 vCPUs (AMD EPYC).", "r²SCAN+rVV10 single point with band energies (16 atoms, 48 k-points, bands at 18 k-points): 10 s on 4 vCPUs (AMD EPYC).", "r²SCAN+rVV10+SOC single point with band energies (16 atoms, 30 k-points, bands at 11 k-points): 9 s on 16 vCPUs (AMD EPYC).", "Together these used 13 vCPU-minutes."]}}